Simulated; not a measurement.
{"material": "amorphous Si₆₃Al₃₇ oxide", "family": "silicate glasses and oxynitrides", "design": {"base": "Si", "second": "Al", "second_percent": 37, "third": null, "third_percent": 0, "fourth": null, "fourth_percent": 0, "nitrogen": 0}, "nominal_atomic_percent": {"Al": 13.14, "O": 64.48, "Si": 22.38}, "method": "One cell of this glass, which learned potentials quenched from the melt and DFT then relaxed. One cell's values scatter about the glass's. Springs kept the hot anions from pairing. So fast a quench leaves more disorder than a real glass has, and the composition may really crystallise or unmix. VASP then calculated the cells in r²SCAN+rVV10 at one k-point, without spin. A cell counts as relaxed if no force is over 0.15 eV/Å. A learned potential proposes how the ions follow a strain or a field, and directions in which it slides are pinned. That can leave one cell's modulus a fifth too high. The moduli are Voigt's averages, an upper bound. Neighbours are counted within 1.32 times the cation's usual distance to its three nearest anions, and their means are over the cations. The mean bond length averages each kind of bond's median. The formation energy is from the elements' crystals and molecules, whose runs had their own cutoff and k-meshes, with no correction. The electrons' responses are plain r²SCAN's. The spectrum is of independent electrons on a finer mesh, with the empty bands raised by HSE06's shift. Tauc's line is fitted where α is 30,000 to 200,000 per cm, and no gap is given where it ends well below the cells' lowest transitions. The index is at 633 nm, from ε∞ in a finite field, with that spectrum's dispersion.", "check_against_measurements": {"summary": "Against measurements on dense films and bulk glasses of oxides and oxynitrides, this method's mean error, and its root-mean-square error in a change, were: density 1% low and 5% (45 cases); Young's modulus 18% low and 21% (29 cases); index 1% high and 3% (34 cases); dielectric constant κ 3% low and 37% (76 cases); Tauc gap 13% low and 23% (31 cases, and 1 with no value). Over amorphous materials of all sorts, they were 1% high and 2% for 50 bond lengths, and 1% high and 13% for 53 coordination numbers. No formation energy or thermal conductivity was compared.", "properties": {"density": {"bar": "met", "least_change_taken_as_resolved": "12%"}, "Young's modulus": {"bar": "missed, with an error in a change of 21% (23% among films), against a bar of 11% and 64% for predicting no change", "least_change_taken_as_resolved": "26%"}, "refractive index": {"bar": "missed, with an error in a change of 4.1% among films, against a bar of 3.5% and 19% for predicting no change", "least_change_taken_as_resolved": "7%"}, "dielectric constant κ": {"bar": "missed, with an error in a change of 37% (45% among films), against a bar of 15% and 90% for predicting no change", "least_change_taken_as_resolved": "45%"}, "Tauc gap": {"bar": "missed, with an error in a change of 23%, against a bar of 9% and 39% for predicting no change", "least_change_taken_as_resolved": "26%"}, "mean bond length": {"bar": "missed, with an error in a change of 2.7% among films, against a bar of 2% and 22% for predicting no change", "least_change_taken_as_resolved": "4%"}, "mean coordination number": {"bar": "missed, with an error in a change of 13% (15% among films), against a bar of 10% and 69% for predicting no change", "least_change_taken_as_resolved": "17%"}}}, "atoms_in_the_cell": {"Al": 14, "O": 67, "Si": 23}, "density_g_per_cm3": 2.267, "youngs_modulus_gpa": 78.212, "mean_coordination": 4.0, "mean_bond_length_angstrom": 1.672, "formation_energy_ev_per_atom": -3.005, "bulk_modulus_gpa": 49.907, "shear_modulus_gpa": 31.567, "failures": [], "structure_from_the_learned_potential": {"cubic_cell_side_angstrom": 11.551, "positions_angstrom": {"Al": [[2.579, 8.647, 8.816], [6.985, 4.01, 7.891], [4.541, 9.422, 1.331], [0.867, 4.387, 6.745], [6.139, 11.231, 11.001], [1.483, 2.315, 0.003], [9.492, 7.612, 5.823], [6.463, 4.543, 2.792], [8.432, 1.649, 2.941], [9.749, 4.786, 7.012], [6.469, 8.576, 10.708], [2.944, 5.116, 4.669], [0.077, 4.55, 1.957], [7.852, 6.427, 0.852]], "O": [[6.147, 9.79, 1.994], [3.655, 9.962, 8.485], [1.786, 3.143, 10.102], [8.72, 10.163, 8.659], [0.207, 7.726, 0.348], [3.769, 1.991, 8.862], [2.812, 1.325, 0.491], [9.317, 2.094, 4.352], [5.682, 7.345, 5.401], [4.893, 0.371, 7.149], [5.273, 5.254, 1.828], [1.549, 5.878, 9.813], [10.188, 4.296, 1.151], [1.871, 3.257, 7.46], [6.271, 9.775, 7.63], [6.451, 9.731, 4.583], [3.598, 4.647, 8.858], [9.381, 0.351, 10.583], [10.909, 7.309, 9.482], [8.671, 7.861, 1.331], [7.844, 5.616, 2.465], [3.075, 6.265, 3.422], [6.117, 2.598, 7.929], [8.994, 5.879, 5.819], [4.203, 8.673, 3.627], [8.665, 3.994, 7.993], [8.399, 8.429, 6.792], [10.833, 8.563, 2.695], [4.283, 9.583, 6.027], [1.718, 7.827, 7.504], [6.288, 7.05, 0.182], [2.448, 3.547, 4.147], [8.876, 7.407, 4.012], [9.588, 4.611, 3.824], [9.254, 1.293, 1.531], [3.455, 10.677, 1.818], [1.952, 1.194, 2.938], [5.886, 0.524, 9.561], [6.22, 0.881, 0.708], [4.473, 1.436, 2.628], [4.47, 4.942, 5.423], [10.868, 3.726, 5.939], [7.223, 8.041, 9.253], [1.291, 9.115, 9.92], [11.183, 7.563, 5.858], [1.601, 5.697, 5.803], [7.588, 10.074, 10.991], [10.254, 9.483, 10.739], [3.664, 7.367, 9.379], [3.894, 5.602, 11.254], [2.025, 8.126, 4.911], [6.889, 5.142, 4.527], [5.163, 9.712, 11.192], [11.439, 1.674, 0.119], [6.856, 2.771, 2.614], [0.033, 3.192, 3.413], [8.598, 9.875, 3.104], [10.759, 4.76, 10.232], [7.051, 0.439, 3.182], [4.107, 7.734, 1.263], [8.335, 5.341, 11.185], [0.362, 6.15, 2.437], [1.816, 8.376, 2.356], [1.492, 3.483, 1.554], [9.106, 2.812, 10.911], [6.408, 5.435, 7.147], [11.289, 5.311, 7.811]], "Si": [[4.756, 10.323, 7.405], [7.648, 9.066, 8.064], [9.035, 10.393, 10.222], [3.199, 5.912, 9.801], [0.434, 7.682, 1.927], [9.249, 8.456, 2.676], [9.563, 4.317, 11.221], [5.986, 1.376, 2.17], [7.028, 10.276, 3.192], [11.502, 8.487, 10.477], [2.796, 7.831, 3.513], [8.467, 5.75, 4.116], [4.796, 6.396, 0.772], [3.154, 0.669, 1.895], [1.215, 7.401, 6.083], [1.638, 2.756, 3.055], [9.852, 1.522, 0.031], [2.756, 3.227, 8.831], [5.151, 8.823, 4.944], [0.012, 5.849, 9.397], [10.321, 3.322, 4.443], [5.189, 1.373, 8.401], [5.775, 5.768, 5.742]]}}, "structure_relaxed_by_dft": {"cubic_cell_side_angstrom": 11.536, "positions_angstrom": {"Al": [[2.588, 8.634, 8.813], [6.984, 4.018, 7.895], [4.532, 9.405, 1.334], [0.868, 4.379, 6.727], [6.123, 11.207, 10.991], [1.483, 2.329, 0.006], [9.484, 7.6, 5.805], [6.457, 4.536, 2.8], [8.415, 1.654, 2.952], [9.746, 4.787, 7.007], [6.445, 8.553, 10.699], [2.943, 5.105, 4.661], [0.058, 4.547, 1.967], [7.838, 6.411, 0.841]], "O": [[6.139, 9.769, 1.986], [3.652, 9.958, 8.477], [1.802, 3.158, 10.094], [8.707, 10.142, 8.658], [0.202, 7.684, 0.343], [3.77, 1.985, 8.852], [2.812, 1.338, 0.496], [9.299, 2.079, 4.369], [5.678, 7.338, 5.398], [4.899, 0.375, 7.132], [5.264, 5.237, 1.834], [1.555, 5.883, 9.798], [10.159, 4.311, 1.146], [1.881, 3.263, 7.448], [6.267, 9.762, 7.61], [6.447, 9.72, 4.576], [3.614, 4.648, 8.843], [9.364, 0.343, 10.587], [10.888, 7.298, 9.461], [8.651, 7.847, 1.322], [7.834, 5.609, 2.455], [3.076, 6.247, 3.407], [6.122, 2.603, 7.935], [8.993, 5.868, 5.803], [4.206, 8.659, 3.614], [8.662, 4.012, 8.004], [8.391, 8.408, 6.783], [10.822, 8.57, 2.675], [4.273, 9.575, 6.015], [1.755, 7.806, 7.491], [6.267, 7.028, 0.179], [2.428, 3.542, 4.147], [8.875, 7.403, 3.999], [9.569, 4.591, 3.806], [9.24, 1.308, 1.539], [3.454, 10.664, 1.825], [1.932, 1.187, 2.929], [5.883, 0.508, 9.544], [6.192, 0.879, 0.704], [4.46, 1.442, 2.637], [4.468, 4.928, 5.415], [10.859, 3.735, 5.929], [7.208, 8.027, 9.246], [1.29, 9.09, 9.906], [11.175, 7.562, 5.866], [1.605, 5.692, 5.793], [7.569, 10.048, 10.984], [10.239, 9.463, 10.738], [3.684, 7.363, 9.378], [3.871, 5.582, 11.251], [2.026, 8.112, 4.891], [6.882, 5.148, 4.524], [5.146, 9.692, 11.175], [11.425, 1.689, 0.107], [6.85, 2.77, 2.616], [0.023, 3.189, 3.399], [8.589, 9.87, 3.091], [10.753, 4.75, 10.217], [7.036, 0.437, 3.166], [4.095, 7.72, 1.264], [8.313, 5.338, 11.143], [0.338, 6.144, 2.467], [1.818, 8.363, 2.338], [1.479, 3.49, 1.547], [9.085, 2.808, 10.89], [6.397, 5.437, 7.154], [11.288, 5.308, 7.796]], "Si": [[4.751, 10.312, 7.39], [7.638, 9.046, 8.051], [9.019, 10.372, 10.223], [3.204, 5.905, 9.792], [0.431, 7.666, 1.926], [9.238, 8.452, 2.66], [9.545, 4.316, 11.195], [5.971, 1.38, 2.167], [7.019, 10.265, 3.184], [11.484, 8.465, 10.468], [2.8, 7.815, 3.494], [8.462, 5.745, 4.099], [4.782, 6.376, 0.78], [3.145, 0.671, 1.899], [1.225, 7.39, 6.073], [1.627, 2.752, 3.046], [9.836, 1.526, 0.039], [2.765, 3.227, 8.817], [5.146, 8.81, 4.935], [0.016, 5.839, 9.379], [10.302, 3.31, 4.441], [5.191, 1.372, 8.389], [5.769, 5.762, 5.739]]}}, "run_times": ["melt and quench on the learned potential PET-MAD-S 1.6 (with VASP's single points, to correct its pressure), 5 runs (96 to 104 atoms): 5,794 to 7,646 s each on 4 vCPUs (AMD EPYC).", "r²SCAN+rVV10 relaxation in VASP, 6 runs (96 to 104 atoms): 206 to 444 s each on 16 vCPUs (AMD EPYC, Intel Xeon).", "r²SCAN response to a field in VASP, 4 runs (96 to 104 atoms): 847 to 1,836 s each on 16 vCPUs (AMD EPYC, Intel Xeon).", "r²SCAN+rVV10 force constants in VASP, 4 runs (96 to 104 atoms): 423 to 668 s each on 16 vCPUs (AMD EPYC, Intel Xeon).", "r²SCAN+rVV10 elastic constants in VASP, 6 runs (96 to 104 atoms): 647 to 1,533 s each on 16 vCPUs (AMD EPYC, Intel Xeon).", "HSE06 levels in VASP, 4 runs (96 to 104 atoms): 106 to 157 s each on 16 vCPUs (AMD EPYC, Intel Xeon).", "r²SCAN optical spectrum in VASP, 4 runs (96 to 104 atoms): 312 to 807 s each on 16 vCPUs (AMD EPYC, Intel Xeon).", "r²SCAN response to a field in VASP (again, by damped steps, as the Born charges had missed their sum rule), 2 runs (96 to 101 atoms): 926 to 1,454 s each on 16 vCPUs (AMD EPYC, Intel Xeon).", "melt and quench on the learned potential PET-MAD-S 1.6 (101 atoms): 3,654 s on 4 vCPUs (Intel Xeon)."]}